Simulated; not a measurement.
{"formula": "LiMgCrF6", "space_group": "P-31c", "property": "effective masses", "method": {"name": "r²SCAN+U without spin–orbit coupling or phonons, as the bare bands' conductivity masses, averaged over each edge's carriers at 300 K", "program": "The DFT code and BoltzTraP2 26.3.1"}, "notes": ["A carrier's mass is the harmonic mean over directions.", "The distance to the next band is the least at one k-point, among the states within 0.1 eV of the edge.", "A density-of-states mass is that of one band with both spins which would hold as many carriers.", "The moments are held in their order, which a real crystal may have lost at 300 K. Another order, even of nearly the same energy, can halve or double a heavy mass.", "These masses can depend strongly on the U, and with the same U two codes differed by a quarter in one of our tests. Real carriers in such a crystal may hop as small polarons, which are left out.", "Coordinates of k are in the reciprocal axes of the conventional cell.", "The remaining notes are on the crystal's structure and ground state.", "In our tests on five chlorides and bromides, the gap in r²SCAN with a U was up to 1.5 eV too narrow. We have tested no fluoride, whose gap may be several eV too narrow.", "r²SCAN+U can choose the wrong magnetic order, or give one to a crystal that really has none."], "caution": "Some of these results are doubtful; see the notes after them.", "values": {"electron_mass_mₑ": 18, "electron_masses_by_direction_mₑ": {"in the ab plane": 25, "along c": 11}, "electron_density_of_states_mass_mₑ": 18, "effective_density_of_conduction_states_at_300_K_per_cm3": 1.9e+21, "conduction_bottom_at": "near k = (0.47, −0.24, 0.29)", "distance_to_the_next_conduction_band_of_its_spin_eV": 0.0, "distance_to_the_conduction_bottom_of_the_other_spin_eV": 0.79, "hole_mass_mₑ": 22, "hole_masses_by_direction_mₑ": {"in the ab plane": 27, "along c": 17}, "hole_density_of_states_mass_mₑ": 23, "effective_density_of_valence_states_at_300_K_per_cm3": 2.7e+21, "valence_top_at": "near k = (0.53, −0.05, 0.32)", "distance_to_the_next_valence_band_of_its_spin_eV": 0.0, "distance_to_the_valence_top_of_the_other_spin_eV": 2.03}, "structure": {"cell": {"a": 4.92, "c": 8.858}, "sites": [["Li", "2c", "1/3", "2/3", 0.25], ["Mg", "2b", 0, 0, 0], ["Cr", "2d", "2/3", "1/3", 0.25], ["F", "12i", 0.0121, 0.3414, 0.63]], "relaxed_in": "r²SCAN+U (U = 1 eV on Cr)", "starting_structure": "a guess, made by putting other elements into another crystal's structure, and relaxing or resizing it with learned potentials"}, "ground_state": {"method": "r²SCAN+U", "program": "dft", "energy_above_hull_meV_per_atom": 11, "magnetic_order": "ferromagnetic", "kind_of_order_is_decided_in_this_method": false}, "notes_on_the_results": {"notes": ["The valence band comes within 0.02 eV of its top at a point near k = (0.47, −0.24, 0.29) too.", "The remaining notes are on the crystal's structure and ground state.", "The crystal lies 11 meV per atom above another structure of this formula, one from our own calculations in space group P4_2nm.", "The magnetic order is undecided, since the lowest states are too close to rank with confidence."], "on_the_method": {"known_error": "We have no test on magnets or on bands as narrow as its electrons' and holes', whose masses depend strongly on the functional and the U, and whose real carriers often hop as small polarons."}}, "run_times": {"this_property": ["r²SCAN+U single point with band energies, 5 runs (18 atoms, 320 k-points, spin-polarised): from 10 s (bands at 2 k-points) to 45 s (bands at 320 k-points) on 16 vCPUs (Intel Xeon), summing to 2.5 min.", "BoltzTraP2, band interpolation and Boltzmann transport (18 atoms, 10 bands, 163 irreducible k-points): 12 s on 4 vCPUs (Intel Xeon).", "Together these used 41 vCPU-minutes."]}}